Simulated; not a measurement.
{"property": "how strain changes a point defect's energies", "host": "hcp Ti", "formula": "Ti", "defect": "Ni on a site of Ti", "symbol": "Ni_Ti", "method": "Plane-wave PAW DFT, in a supercell of 96 sites with 6×6×4 k-points, Methfessel–Paxton smearing of 0.2 eV and the defect's own symmetry, at 0 K and without vibrations, dispersion or spin–orbit coupling. It started on that site and was rattled and relaxed, and no other site was searched. PBEsol relaxed the atoms to 0.005 eV/Å without strain, and to 0.01 at each strain of the series. r²SCAN and RPBE each moved the atoms again, without strain. Each method has its own lattice and elastic constants, and its cutoff's middle is 390 eV in PBEsol, 570 eV in r²SCAN and 390 eV in RPBE. Each relaxed cell was searched for lower electronic states of that symmetry. A strained one starts from the unstrained structure and magnetic order, so another form may come lower under strain. Dipoles come from the stress less the perfect supercell's, averaged over the defect's own symmetry.", "known_error": "On about 4×4×4 k-points the main method (PBEsol, or RPBE in Fe, Co and Ni) missed 63 measured volumes of solutes and vacancies in elemental metals by just over 25% of their mean size on average, with every clear sign right, which narrowly fails a mark that was set beforehand. It was worst in iron and for both vacancies that were checked, whose contractions came out about twice the measured ones. No compound was checked. The series' departures from straight lines depend on the k-mesh, and are unsure.", "definitions": "Strain and stress are positive in tension. The conventional cell's a lies along x and its b in the plane of x and y, and tensors are listed as xx, yy, zz, yz, xz and xy. The elastic dipole is minus the formation energy's slope in the strain, with the atoms' chemical potentials fixed. The relaxation volume is that energy's slope in the pressure, where 1 Å³ is 6.24 meV/GPa. It's the crystal's change of volume at a fixed number of sites. An atom's listed neighbours are only its nearest, and may leave out bonds that are over about a tenth longer. Under biaxial strain the crystal is a film on the named plane with a free face, and under uniaxial stress a bar along the named direction with free sides, both by linear elasticity.", "notes": ["In this host the slopes under biaxial strain or uniaxial stress may depend on the k-mesh. In three of eight repeats on a finer k-mesh in non-cubic metals, a single defect's slope under biaxial strain or uniaxial stress moved by 12 to 17%, while its volume held."], "host_crystal": {"space_group": "P6_3/mmc", "a_b_c_Å": {"PBEsol": [2.901, 2.901, 4.589], "r²SCAN": [2.936, 2.936, 4.637], "RPBE": [2.967, 2.967, 4.695]}, "volume_per_atom_Å3": {"PBEsol": 16.72, "r²SCAN": 17.3, "RPBE": 17.89}, "bulk_modulus_GPa": {"PBEsol": 120, "r²SCAN": 118, "RPBE": 106}, "elastic_constants_in_PBEsol_GPa": {"C11": 178, "C12": 95, "C13": 82, "C33": 201, "C44": 41, "C66": 41}}, "structure_in_PBEsol": {"point_group_within_0.04_Å": "-6m2", "in_words": "One Ni has 12 Ti at 2.76 to 2.87 Å, and lies on a site of Ti, which in the perfect crystal has 12 neighbours at a mean 2.87 Å.", "nearest_atoms_Å": ["Ni 0.00 0.00 0.00", "Ti 1.41 -0.81 2.23", "Ti 1.41 -0.81 -2.23", "Ti 0.00 1.62 2.23", "Ti -1.41 -0.81 2.23", "Ti 0.00 1.62 -2.23", "Ti -1.41 -0.81 -2.23", "Ti -1.48 2.46 0.00", "Ti -2.87 0.06 0.00", "Ti 1.38 -2.51 0.00", "Ti 2.87 0.06 0.00", "Ti -1.38 -2.51 0.00", "Ti 1.48 2.46 0.00"]}, "elastic_dipole_eV": {"PBEsol": [-5.7, -5.7, -6.8, 0.0, 0.0, 0.0], "r²SCAN": [-6.0, -6.0, -7.1, 0.0, 0.0, 0.0], "RPBE": [-5.1, -5.1, -5.9, 0.0, 0.0, 0.0]}, "relaxation_volume_Å3": {"PBEsol": -8.1, "r²SCAN": -8.7, "RPBE": -8.1}, "slopes_of_the_formation_energy": {"meV_per_%_of_biaxial_strain": {"(0 0 1)": {"PBEsol": 58, "r²SCAN": 65, "RPBE": 57}}, "meV_per_%_of_strain_under_uniaxial_stress": {"[1 0 0]": {"PBEsol": 17, "r²SCAN": 20, "RPBE": 17}}}, "agreement_of_the_methods": "Each of the defect's volumes and slopes has 3 methods. Of the 3 that aren't close to zero, they agree on every sign, and their range is a median 12% of the largest size.", "series_in_PBEsol": {"hydrostatic_pressure": {"volume_change_%": [-1.5, 0.0, 1.5], "pressure_GPa": [1.85, 0.0, -1.74], "defect": {"change_in_formation_energy_meV": [-92, 0, 89], "mean_distance_from_Ni_to_its_12_nearest_Ti_Å": [2.8, 2.815, 2.83]}}, "biaxial_strain_on_(0 0 1)": {"strain_%": [-2.0, -1.0, 0.0, 1.0, 2.0], "stress_GPa": [-4.26, -2.1, 0.0, 2.02, 3.93], "volume_change_per_unit_strain": 1.18, "defect": {"change_in_formation_energy_meV": [-138, -64, 0, 50, 82], "mean_distance_from_Ni_to_its_12_nearest_Ti_Å": [2.795, 2.805, 2.815, 2.824, 2.833]}}, "uniaxial_stress_along_[1 0 0]": {"strain_%": [-1.0, 0.0, 1.0], "stress_GPa": [-1.24, 0.0, 1.11], "volume_change_per_unit_strain": 0.34, "defect": {"change_in_formation_energy_meV": [-20, 0, 14], "mean_distance_from_Ni_to_its_12_nearest_Ti_Å": [2.813, 2.815, 2.818]}}}, "run_times": ["PBEsol relaxation, in the DFT code (96 atoms): 39 s on 32 vCPUs (AMD EPYC).", "PBEsol relaxation and search for lower states of the perfect supercell, in the DFT code (96 atoms): 93 s on 32 vCPUs (AMD EPYC).", "PBEsol relaxation and search for lower states, in the DFT code (96 atoms): 245 s on 32 vCPUs (AMD EPYC).", "PBEsol relaxations and searches for lower states under strain of the perfect supercell, in the DFT code, 3 runs (96 atoms): 123 to 207 s each on 32 vCPUs (AMD EPYC).", "PBEsol relaxations and searches for lower states under strain, in the DFT code, 3 runs (96 atoms): 600 to 1,077 s each on 32 vCPUs (AMD EPYC, Intel Xeon).", "r²SCAN relaxation and search for lower states of the perfect supercell, in the DFT code (96 atoms): 184 s on 32 vCPUs (Intel Xeon).", "r²SCAN relaxation and search for lower states, in the DFT code (96 atoms): 1,288 s on 32 vCPUs (Intel Xeon).", "RPBE relaxation and search for lower states of the perfect supercell, in the DFT code (96 atoms): 54 s on 32 vCPUs (AMD EPYC).", "RPBE relaxation and search for lower states, in the DFT code (96 atoms): 634 s on 32 vCPUs (Intel Xeon)."]}